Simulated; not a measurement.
{"formula": "TbPO4", "space_group": "I4_1/amd", "property": "the elastic constants, and the bulk, shear and Young's moduli", "method": {"name": "small strains, starting from the crystal as relaxed in LAK", "program": "VASP 6.6.1", "run_in": "LAK", "as_run": ["VASP strained the relaxed crystal, in LAK."], "by_quantity": ["bulk modulus: LAK, Hill's mean"], "in_general": "The cell is strained slightly along each independent direction, its atoms are relaxed, and the elastic constants are read from the stresses, in the ground state's own method and magnetic order. The moduli are Hill's means for a dense polycrystal at 0 K. They say how a perfect crystal gives at first, and nothing of when it yields or breaks. Our DFT code, VASP or ABINIT gives the forces and stresses, and our own scripts fit the constants to them. Outside our DFT code they also relax the atoms, and they correct VASP's stress for its cutoff.", "caveats": ["Our PAW files hold the 4f electrons of Tb in the core, as those of a trivalent ion, so its 4f moments and levels are left out unless a method treats that shell by name."]}, "notes": ["VASP strained the relaxed crystal, in LAK."], "caution": "Some of these results are doubtful; see the notes after them.", "structure": {"origin_choice": 2, "cell": {"a": 6.948, "c": 6.082}, "sites": [["Tb", "4a", 0, 0.75, 0.125], ["P", "4b", 0, 0.25, 0.375], ["O", "16h", 0, 0.0764, 0.2175]], "relaxed_in": "LAK", "starting_structure": "a measured one from the Crystallography Open Database"}, "values": {"bulk_modulus_in_GPa": 154, "shear_modulus_in_GPa": 63, "Young's_modulus_in_GPa": 166}, "notes_on_the_results": {"notes": ["Elastic constants in GPa (atoms relaxed under strains of about 1%, x along a and y in the plane of a and b): C₁₁ = 280, C₁₂ = 33.3, C₁₃ = 107, C₃₃ = 373, C₄₄ = 71.7, C₆₆ = 17.0.", "A polycrystal, by Hill's mean: bulk modulus 154 GPa, shear modulus 62.7 GPa, Young's modulus 166 GPa, Poisson's ratio 0.32. The crystal is so anisotropic that the mean is only a rough guide, since Reuss's and Voigt's bounds put the shear modulus between 47.7 and 77.7 GPa."]}, "run_times": {"this_calculation": ["The learned potential PET-OMat, finite-difference Hessian to precondition DFT's relaxation, 4 runs (12 atoms): 9 to 10 s each on 4 vCPUs (Intel Xeon), summing to 39 s.", "VASP, LAK relaxation in a fixed cell for the elastic constants, 4 runs (12 atoms, 5×5×5 k-mesh): from 2.6 min to 3.9 min (both of those: 3 steps) on 16 vCPUs, summing to 13 min.", "Together these used 3.5 vCPU-hours."]}}